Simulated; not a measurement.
{"formula": "Pd3Au2Ga8", "space_group": "Cmmm", "property": "electric field gradients and quadrupole couplings", "method": {"name": "r²SCAN", "program": "our DFT code", "known_error": "These runs use's own PAW data, which differ from the ground state's."}, "notes": ["The gradients are for atoms at rest. Vzz is the tensor's principal value of largest size. A coupling is the size of eQVzz/h, for the isotope's tabulated quadrupole moment Q (Stone, IAEA, INDC(NDS)-0833, 2021). A site's number counts its element's sites in the structure's order.", "Spin–orbit coupling is left out, which can move the gradients at and beside Au. In our tests it moved some heavy elements' by next to nothing, and Bi's in Bi₂Se₃ by over half."], "caution": "Some of these results are doubtful; see the notes after them.", "structure": {"cell": {"a": 8.501, "b": 12.487, "c": 4.239}, "sites": [["Pd", "2a", 0, 0, 0], ["Pd", "4h", 0.2451, 0, 0.5], ["Au", "4i", 0, 0.2553, 0], ["Ga", "4j", 0, 0.1315, 0.5], ["Ga", "4j", 0, 0.3853, 0.5], ["Ga", "8p", 0.2442, 0.3771, 0]], "relaxed_in": "r²SCAN", "starting_structure": "a calculated one from the Alexandria database"}, "values": {"sites": {"Pd1": {"Vzz_1e21_V_per_m2": -1.91, "asymmetry": 0.87, "isotope": "105Pd", "quadrupole_coupling_size_MHz": 30.5, "highest_NQR_line_MHz": 8.25}, "Pd2": {"Vzz_1e21_V_per_m2": null}, "Au": {"Vzz_1e21_V_per_m2": 6.05, "asymmetry": 0.08, "Vzz_axis": "along b", "isotope": "197Au", "quadrupole_coupling_size_MHz": 80.0, "highest_NQR_line_MHz": 40.0}, "Ga1": {"Vzz_1e21_V_per_m2": 4.75, "asymmetry": 0.26, "isotope": "69Ga", "quadrupole_coupling_size_MHz": 19.6, "highest_NQR_line_MHz": 9.93}, "Ga2": {"Vzz_1e21_V_per_m2": -3.94, "asymmetry": 0.46, "isotope": "69Ga", "quadrupole_coupling_size_MHz": 16.3, "highest_NQR_line_MHz": 8.43}, "Ga3": {"Vzz_1e21_V_per_m2": -4.48, "asymmetry": 0.97, "isotope": "69Ga", "quadrupole_coupling_size_MHz": 18.5, "highest_NQR_line_MHz": 10.6}}}, "ground_state": {"method": "r²SCAN", "program": "our DFT code", "energy_above_hull_meV_per_atom": 56, "magnetic_order": "none"}, "notes_on_the_results": {"notes": ["In 10²¹ V/m², Vzz comes out as −0.36 (asymmetry 0.88) at Pd2. That isn't given as a value, since it changes much with the k-points.", "By Löwdin's projections in our DFT code, Au's d orbitals hold 9.51 electrons, and dxy + dx²−y² − (dxz + dyz)/2 − dz² is +0.01, with z along the axis of Vzz. These counts move charge from anions to cations, so they compare only between sites with like neighbours, and to about 0.03 electron. A positive imbalance makes Vzz more positive, but uneven p orbitals, which aren't counted, often outweigh it.", "The gradient at Pd1 is what is left of large parts that cancel. In our repeats of gradients over 0.3 × 10²¹ V/m² that passed our other checks, our DFT code's and VASP's sizes differed by over a quarter at 3 of 36 sites of Pd.", "The gradient at Au is less sure than the known error says. Those of linear gold(I) were 11 to 38% too small, and those of square-planar gold(III) up to 1.9 mm/s off, most of all where the measured one is near zero.", "At Pd1, Ga1, Ga2 and Ga3, a coarser mesh of k-points may change the gradient by up to a quarter, or by 0.04 × 10²¹ V/m² where it is small.", "Where the asymmetry is near 1, Vzz's sign and axis say little."]}, "run_times": {"this_property": ["Our DFT code, r²SCAN single point with electric field gradients (13 atoms, 864 k-points): 62 s on 4 vCPUs (Intel Xeon).", "Our DFT code, r²SCAN single point with electric field gradients on a coarser k-mesh as a check (13 atoms, 384 k-points): 30 s on 4 vCPUs (Intel Xeon).", "Our DFT code, r²SCAN single point (13 atoms, 384 k-points): 16 s on 16 vCPUs (Intel Xeon).", "Together these used 10 vCPU-minutes."]}}